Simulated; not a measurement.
{"formula": "K3Sr3AlP4", "space_group": "P6_3mc", "property": "electric field gradients and quadrupole couplings", "method": {"name": "r²SCAN+rVV10", "program": "dft", "known_error": "In our tests on 74 crystals, 83 quadrupole couplings of various elements lay typically 10% from the measured ones, and within 25% four times in five, though small ones can be far off."}, "notes": ["The gradients are for atoms at rest. Vzz is the tensor's principal value of largest size. A coupling is the size of eQVzz/h, for the isotope's tabulated quadrupole moment Q (Stone, IAEA, INDC(NDS)-0833, 2021). A site's number counts its element's sites in the structure's order.", "The remaining notes are on the crystal's structure and ground state.", "The gap in r²SCAN+rVV10 is typically 20 to 30% too narrow, by our tests."], "caution": "Some of these results are doubtful; see the notes after them.", "values": {"sites": {"K": {"Vzz_1e21_V_per_m2": 3.18, "asymmetry": 0.88, "isotope": "39K", "quadrupole_coupling_size_MHz": 4.63, "highest_NQR_line_MHz": 2.6}, "Sr": {"Vzz_1e21_V_per_m2": -4.64, "asymmetry": 0.44, "isotope": "87Sr", "quadrupole_coupling_size_MHz": 34.2, "highest_NQR_line_MHz": 5.61}, "Al": {"Vzz_1e21_V_per_m2": 0.86, "asymmetry": 0.0, "Vzz_axis": "along c (towards a neighbouring P)", "isotope": "27Al", "quadrupole_coupling_size_MHz": 3.04, "highest_NQR_line_MHz": 0.911}, "P1": {"Vzz_1e21_V_per_m2": 1.05, "asymmetry": 0.0}, "P2": {"Vzz_1e21_V_per_m2": 2.16, "asymmetry": 0.18}}}, "structure": {"cell": {"a": 9.904, "c": 7.391}, "sites": [["K", "6c", 0.1347, 0.8653, 0], ["Sr", "6c", 0.4738, 0.5262, 0.3201], ["Al", "2b", "1/3", "2/3", 0.7009], ["P", "2b", "1/3", "2/3", 0.0352], ["P", "6c", 0.2013, 0.7987, 0.5945]], "relaxed_in": "r²SCAN+rVV10", "starting_structure": "a guess, made by putting other elements into another crystal's structure, and relaxing or resizing it with learned potentials"}, "ground_state": {"method": "r²SCAN+rVV10", "program": "dft", "energy_above_hull_meV_per_atom": 0, "magnetic_order": "none"}, "notes_on_the_results": {"notes": ["By Löwdin's projections, Al's p orbital along the axis of Vzz holds 0.63 electrons, and the two across it 0.65 each on average. These counts move charge from anions to cations, so they compare only between sites with like neighbours, and to about 0.03 electron. In our tests an imbalance of under 0.2 electron followed the gradient poorly.", "Where the asymmetry is near 1, Vzz's sign and axis say little."]}, "run_times": {"this_property": ["r²SCAN+rVV10 single point with electric field gradients (22 atoms, 80 k-points): 15 s on 16 vCPUs (Intel Xeon).", "r²SCAN+rVV10 single point (22 atoms, 80 k-points): 35 s on 16 vCPUs (Intel Xeon).", "Together these used 13 vCPU-minutes."]}}